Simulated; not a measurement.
{"formula": "HfFeRuSn", "space_group": "F-43m", "property": "Mössbauer parameters", "of": {"nucleus": "99Ru"}, "method": {"name": "r²SCAN", "program": "dft", "known_error": "In our tests its isomer shifts missed 11 measured ones by 0.06 mm/s on average, of a range of 1.9."}, "notes": ["The parameters are for atoms at rest. Velocities are for the γ ray of 89.4 keV. The coupling is eQVzz, for the excited level's tabulated quadrupole moment Q of +231 mb (Stone, IAEA, INDC(NDS)-0833, 2021).", "The hyperfine field rests on the calculated magnetic order, leaves out its orbital and dipolar parts, which can be as large, and isn't given as a value. In our tests on two oxides, with parallel spins, it was 0.9 and 2.9 times the measured one.", "The isomer shift is against Ru metal, from the density at the nucleus by a straight line that is fitted to the measured shifts of 11 sites. Four of those are complex ions, which we calculated in salts of our own choice. We haven't compared this nucleus's calculated couplings with measured ones.", "Spin–orbit coupling is left out, which can move the gradients at and beside Hf and Sn. In our tests it moved some heavy elements' by next to nothing, and Bi's in Bi₂Se₃ by over half.", "The gradients are those of the magnetic state, whose order, uneven filling of the orbitals or slight distortion can give a site a gradient or an asymmetry that the structure's symmetry forbids.", "The remaining notes are on the crystal's structure and ground state.", "r²SCAN puts the magnetic metals Cr, Fe and Co too low in energy beside many of their compounds, so one that has been made can seem unstable, most of all where that element is among its competing phases. r²SCAN puts grey tin, the reference for Sn, about 0.1 eV per atom too far below white tin, the metal (against the real difference in Mehl et al., arXiv:2010.07168). So a metal's formation energy can be about 0.1 eV too high for each Sn atom, as our fit to measured intermetallics also finds, with a wide scatter. That changes its energy above the hull only where elemental Sn is a competing phase.", "r²SCAN can choose the wrong magnetic order, or give one to a crystal that really has none."], "caution": "The crystal's structure or ground state is in some doubt; see the notes after the results.", "values": {"sites": {"Ru": {"isomer_shift_mm_per_s": -0.41, "quadrupole_coupling_mm_per_s": 0.01, "Vzz_1e21_V_per_m2": 0.108, "asymmetry": 0, "Vzz_axis": "along ⟨111⟩ (along its bonds to Hf and Sn)", "contact_hyperfine_field_T": null}}}, "structure": {"cell": {"a": 6.318}, "sites": [["Hf", "4a", 0, 0, 0], ["Fe", "4c", 0.25, 0.25, 0.25], ["Ru", "4d", 0.75, 0.75, 0.75], ["Sn", "4b", 0.5, 0.5, 0.5]], "relaxed_in": "r²SCAN", "starting_structure": "a calculated one from the Open Quantum Materials Database"}, "ground_state": {"method": "r²SCAN", "program": "dft", "energy_above_hull_meV_per_atom": 101, "magnetic_order": "antiferromagnetic"}, "notes_on_the_results": {"notes": ["At Ru the calculation gives a contact hyperfine field of size 0.4 T.", "By Löwdin's projections, Ru's d orbitals hold 7.59 electrons, and dxy + dx²−y² − (dxz + dyz)/2 − dz² is 0.00, with z along the axis of Vzz. These counts move charge from anions to cations, so they compare only between sites with like neighbours, and to about 0.03 electron. A positive imbalance makes Vzz more positive, but uneven p orbitals, which aren't counted, often outweigh it.", "The structure's symmetry would allow no gradient at Ru, but the magnetic order, or a distortion too slight to be shown, breaks that symmetry.", "The remaining notes are on the crystal's structure and ground state.", "Calculated moments can open a gap as narrow as this crystal's in one that is really a metal, as r²SCAN's do in TaSe₂, though a real gap may also be wider."]}, "run_times": {"this_property": ["r²SCAN single point with electric field gradients, 5 runs (8 atoms, spin-polarised): from 33 s (1,372 k-points) to 96 s (2,916 k-points) on 16 vCPUs (AMD EPYC), summing to 5.0 min.", "r²SCAN single point, 2 runs (8 atoms, 864 k-points, spin-polarised): 34 to 50 s each on 16 vCPUs (AMD EPYC).", "Together these used 1.7 vCPU-hours."]}}